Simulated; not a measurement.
{"formula": "ScCrO4", "space_group": "Fddd", "property": "magnetic ground state among collinear orders", "method": {"name": "r²SCAN+U (U = 1 eV on Cr)", "program": "dft", "known_error": "On oxides and halides with a U in our tests, it told rightly whether a magnet has a net moment or is an antiferromagnet in 158 of 184, missed measured ordered moments by 0.3 μB on average, and gave an order to 10 of 11 that really have none. Its competing phases and elements may have used any of our builds. Put on one zero, their energies agreed within 0.13 meV per atom in nine of ten, but about one magnetic run in fifty ended in another state."}, "notes": ["The moments are spins alone, and a site's is that within a sphere whose radius is about 0.4 of its atom's shortest bond.", "The polarisation is averaged over about 0.1 eV."], "caution": "Some of these results are doubtful; see the notes after them.", "values": {"magnetic_order": "ferromagnetic", "kind_of_order_is_decided_in_this_method": false, "net_moment_μB_per_formula_unit": 1.0, "magnetisation_T": 0.17, "site_moments_μB": {"Cr": 0.79}, "spin_polarisation_at_fermi_level_percent": 100, "whole_band_gap_of_the_insulating_spin_eV": 2.79, "list_of_orders": [{"order": "parallel spins", "energy_meV_per_magnetic_atom": 0}, {"order": "spins opposed in 3/4 of the Cr–Cr pairs at 3.71 Å and 5/12 at 5.67 Å", "energy_meV_per_magnetic_atom": 1.2}, {"order": "spins opposed in all of the Cr–Cr pairs at 3.71 Å and 1/3 at 5.67 Å", "energy_meV_per_magnetic_atom": 1.5}, {"order": "spins opposed in half of the Cr–Cr pairs at 3.71 Å and half at 5.67 Å", "energy_meV_per_magnetic_atom": 1.6}]}, "structure": {"origin_choice": 2, "cell": {"a": 6.06, "b": 9.545, "c": 9.612}, "sites": [["Sc", "8a", 0.125, 0.125, 0.125], ["Cr", "8b", 0.125, 0.125, 0.625], ["O", "32h", 0.0556, 0.2753, 0.9652]], "relaxed_in": "r²SCAN+U (U = 1 eV on Cr)", "starting_structure": "a calculated one from the Alexandria database"}, "ground_state": {"method": "r²SCAN+U", "program": "dft", "energy_above_hull_meV_per_atom": 60}, "notes_on_the_results": {"notes": ["By their coarse meshes of k-points, the list's energies can be several meV off.", "The magnetic order is undecided, since the lowest states are too close to rank with confidence. One of them has opposed spins and no net moment, and the values are for another.", "This is the lowest state found from 13 collinear starts. The list's distances and energies, per Cr, are from rougher runs with fewer k-points, on the structure relaxed from parallel spins. With the two compared states relaxed and with the full k-points, the best other state lies 1.1 meV per Cr higher. The gap depends on the order: in r²SCAN+U and on the same k-points, another state, with opposed spins and no net moment, has a gap of 0.40 eV. The list leaves out further states, from +2.0 up.", "The electrons with a U may settle in several states, and this is the lowest that a search found in this cell.", "It is a half-metal, with its gap in the minority spin.", "The crystal comes out as a metal with its U, which suits insulators: a U favours moments, and an order of charges or orbitals that would open a gap can be missed."]}}